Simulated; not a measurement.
{"formula": "CaMo3(BO3)4", "space_group": "C2", "property": "electric field gradients and quadrupole couplings", "method": {"name": "r²SCAN+U (U = 2.7 eV on Mo)", "program": "dft", "known_error": "In our tests on 74 crystals, none a known magnet or with a U, 83 quadrupole couplings lay typically 10% from the measured ones, but small ones can be far off, and in four salts with nearly degenerate d orbitals Fe's Mössbauer splittings were mostly 1.6 to 3 times too large."}, "notes": ["The gradients are for atoms at rest. Vzz is the tensor's principal value of largest size. A coupling is the size of eQVzz/h, for the isotope's tabulated quadrupole moment Q (Stone, IAEA, INDC(NDS)-0833, 2021). A site's number counts its element's sites in the structure's order.", "The gradients are those of the magnetic state, whose order, uneven filling of the orbitals or slight distortion can give a site a gradient or an asymmetry that the structure's symmetry forbids. Where it makes a site's atoms differ, the largest is given. An NQR line leaves out the hyperfine field of that order, which would split it.", "The remaining notes are on the crystal's structure and ground state.", "The gap in r²SCAN+U may be too narrow, but a U on Mo or W can also open a gap in a crystal that is really a metal.", "r²SCAN+U can choose the wrong magnetic order, or give one to a crystal that really has none.", "With a U, an order of the d orbitals can distort a crystal far more than it really does."], "caution": "Some of these results are doubtful; see the notes after them.", "structure": {"cell": {"a": 7.74, "b": 9.726, "c": 6.263, "beta": 111.65}, "sites": [["Ca", "2a", 0, 0, 0], ["Mo", "2a", 0, 0.4427, 0], ["Mo", "4c", 0.2261, 0.7698, 0.5499], ["B", "2b", 0, 0.0484, 0.5], ["B", "2b", 0, 0.4953, 0.5], ["B", "4c", 0.2204, 0.7223, 0.0563], ["O", "2b", 0, 0.6349, 0.5], ["O", "2b", 0, 0.906, 0.5], ["O", "4c", 0.0638, 0.4243, 0.3539], ["O", "4c", 0.0752, 0.1126, 0.3608], ["O", "4c", 0.1677, 0.7992, 0.1999], ["O", "4c", 0.1959, 0.5826, 0.0224], ["O", "4c", 0.1965, 0.2905, 0.08]], "relaxed_in": "r²SCAN+U (U = 2.7 eV on Mo)", "starting_structure": "a calculated one from the Alexandria database"}, "values": {"sites": {"Ca": {"Vzz_1e21_V_per_m2": -2.65, "asymmetry": 0.78, "isotope": "43Ca", "quadrupole_coupling_size_MHz": 2.61, "highest_NQR_line_MHz": 0.524}, "Mo1": {"Vzz_1e21_V_per_m2": -12.2, "asymmetry": 0.21, "isotope": "95Mo", "quadrupole_coupling_size_MHz": 6.47, "highest_NQR_line_MHz": 1.92}, "Mo2": {"Vzz_1e21_V_per_m2": -4.42, "asymmetry": 0.33, "isotope": "95Mo", "quadrupole_coupling_size_MHz": 2.35, "highest_NQR_line_MHz": 0.692}, "B1": {"Vzz_1e21_V_per_m2": 2.77, "asymmetry": 0.17, "Vzz_axis": "at 88° to its shortest bond (to O)", "isotope": "11B", "quadrupole_coupling_size_MHz": 2.72, "highest_NQR_line_MHz": 1.37}, "B2": {"Vzz_1e21_V_per_m2": 2.81, "asymmetry": 0.07, "Vzz_axis": "at 90° to its shortest bond (to O)", "isotope": "11B", "quadrupole_coupling_size_MHz": 2.76, "highest_NQR_line_MHz": 1.38}, "B3": {"Vzz_1e21_V_per_m2": 2.68, "asymmetry": 0.33, "Vzz_axis": "at 88° to its shortest bond (to O)", "isotope": "11B", "quadrupole_coupling_size_MHz": 2.63, "highest_NQR_line_MHz": 1.34}, "O1": {"Vzz_1e21_V_per_m2": -8.37, "asymmetry": 0.42, "isotope": "17O", "quadrupole_coupling_size_MHz": 5.18, "highest_NQR_line_MHz": 1.51}, "O2": {"Vzz_1e21_V_per_m2": -7.47, "asymmetry": 0.5, "isotope": "17O", "quadrupole_coupling_size_MHz": 4.62, "highest_NQR_line_MHz": 1.33}, "O3": {"Vzz_1e21_V_per_m2": -8.31, "asymmetry": 0.58, "isotope": "17O", "quadrupole_coupling_size_MHz": 5.14, "highest_NQR_line_MHz": 1.46}, "O4": {"Vzz_1e21_V_per_m2": -6.42, "asymmetry": 0.82, "isotope": "17O", "quadrupole_coupling_size_MHz": 3.97, "highest_NQR_line_MHz": 1.08}, "O5": {"Vzz_1e21_V_per_m2": -6.56, "asymmetry": 0.78, "isotope": "17O", "quadrupole_coupling_size_MHz": 4.06, "highest_NQR_line_MHz": 1.11}, "O6": {"Vzz_1e21_V_per_m2": -7.41, "asymmetry": 0.89, "isotope": "17O", "quadrupole_coupling_size_MHz": 4.59, "highest_NQR_line_MHz": 1.23}, "O7": {"Vzz_1e21_V_per_m2": 5.46, "asymmetry": 0.99, "isotope": "17O", "quadrupole_coupling_size_MHz": 3.38, "highest_NQR_line_MHz": 0.895}}}, "ground_state": {"method": "r²SCAN+U", "program": "dft", "energy_above_hull_meV_per_atom": 58, "magnetic_order": "ferromagnetic"}, "notes_on_the_results": {"notes": ["By Löwdin's projections, B1's p orbital along the axis of Vzz holds 0.52 electrons, and the two across it 0.64 each on average; B2's p orbital along the axis of Vzz holds 0.50 electrons, and the two across it 0.63 each on average; B3's p orbital along the axis of Vzz holds 0.51 electrons, and the two across it 0.64 each on average. These counts move charge from anions to cations, so they compare only between sites with like neighbours, and to about 0.03 electron. In our tests an imbalance of under 0.2 electron followed the gradient poorly.", "Where the asymmetry is near 1, Vzz's sign and axis say little.", "The remaining notes are on the crystal's structure and ground state.", "The crystal's relaxation began in space group R32 with 20 atoms in the primitive cell, and didn't keep that symmetry.", "The electrons with a U may settle in several states, and this is the lowest that a search found in this cell.", "A U works against bonds between atoms of Mo or W, and favours moments in their place: in our tests with r²SCAN, it removed the pairs of MoO₂'s measured structure, and took the real La₂Mo₂O₇ from 9 to 67 meV per atom above the hull. Here such atoms have moments and lie near enough to bond, so those moments, the structure and any gap may be false, and the crystal may seem more stable than it is."]}, "run_times": {"this_property": ["r²SCAN+U single point with electric field gradients (40 atoms, 96 k-points, spin-polarised): 2.0 min on 16 vCPUs (AMD EPYC).", "r²SCAN+U single point (40 atoms, 96 k-points, spin-polarised): 2.3 min on 16 vCPUs (AMD EPYC).", "Together these used 69 vCPU-minutes."]}}